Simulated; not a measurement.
{"formula": "Cs3Sb2Cl9", "space_group": "P321", "property": "cell", "units": {"volume": "Å³ per atom", "a": "Å", "c": "Å"}, "notes": ["A calculated cell leaves out zero-point and thermal expansion, unless its method names them.", "The starting structure is a measured one from the Crystallography Open Database, with 14 atoms in the primitive cell.", "A method without structure_from relaxed the crystal itself. Its time sums all of its runs on this crystal, with any search of magnetic orders. A method with structure_from starts from that ground state, whose runs its time leaves out, and so does one with relaxed_again_from, which then relaxes the crystal by its own method. Runs on elements and free atoms, which many crystals share, are mostly left out too. Machines differ, so like runs' times can differ severalfold. K-points are counted before symmetry."], "calculated": {"the local density approximation": [{"method": "LDA", "program": "our DFT code", "values": {"volume": 29.65}, "vCPU_hours": 0.2, "longest_run": "Our DFT code, LDA relaxation (14 atoms, 100 k-points, 2 steps): 26 s on 16 vCPUs (Intel Xeon)"}], "GGAs": [{"method": "AM05", "program": "VASP 6.6.1", "values": {"volume": 36.15, "a": 7.892, "c": 9.384}}, {"method": "BLYP", "program": "our DFT code", "values": {"volume": 40.21, "a": 8.19, "c": 9.692}, "vCPU_hours": 0.39, "longest_run": "Our DFT code, BLYP single point with band energies (14 atoms, 18 k-points, bands at 50 k-points): 39 s on 16 vCPUs (Intel Xeon)"}, {"method": "PBE", "program": "VASP 6.6.1", "values": {"volume": 36.24, "a": 7.858, "c": 9.488}}, {"method": "PBE", "program": "our DFT code", "values": {"volume": 36.24, "a": 7.856, "c": 9.495}, "vCPU_hours": 0.18, "longest_run": "Our DFT code, PBE single point with band energies (14 atoms, 18 k-points, bands at 44 k-points): 22 s on 4 vCPUs (AMD EPYC)"}, {"method": "PBEsol", "program": "our DFT code", "values": {"volume": 32.66}, "vCPU_hours": 0.12, "longest_run": "Our DFT code, PBEsol relaxation (14 atoms, 18 k-points, 12 steps): 36 s on 4 vCPUs (Intel Xeon)"}, {"method": "PBEsol", "program": "VASP 6.6.1", "values": {"volume": 32.64}}, {"method": "revPBE", "program": "our DFT code", "values": {"volume": 40.57, "a": 8.187, "c": 9.784}, "vCPU_hours": 0.27, "longest_run": "Our DFT code, revPBE relaxation (14 atoms, 18 k-points, 11 steps): 32 s on 4 vCPUs (AMD EPYC)"}, {"method": "RPBE", "program": "our DFT code", "values": {"volume": 40.89, "a": 8.199, "c": 9.834}, "vCPU_hours": 0.24, "longest_run": "Our DFT code, RPBE relaxation (14 atoms, 18 k-points, 11 steps): 32 s on 4 vCPUs (AMD EPYC)"}], "GGAs with dispersion forces": [{"method": "BEEF-vdW", "program": "VASP 6.6.1", "values": {"volume": 36.6}}, {"method": "optB86b-vdW", "program": "VASP 6.6.1", "values": {"volume": 32.23}}, {"method": "optB88-vdW", "program": "VASP 6.6.1", "values": {"volume": 32.46}}, {"method": "PBE+D3", "program": "our DFT code", "values": {"volume": 33.27}, "vCPU_hours": 0.2, "longest_run": "Our DFT code, PBE+D3 relaxation (14 atoms, 100 k-points, 2 steps): 24 s on 16 vCPUs (Intel Xeon)"}, {"method": "rev-vdW-DF2", "program": "VASP 6.6.1", "values": {"volume": 32.51}}, {"method": "revPBE+D3", "program": "our DFT code", "values": {"volume": 34.29}, "vCPU_hours": 0.14, "longest_run": "Our DFT code, revPBE+D3 relaxation (14 atoms, 18 k-points, 8 steps): 23 s on 4 vCPUs (AMD EPYC)"}, {"method": "rVV10", "program": "VASP 6.6.1", "values": {"volume": 32.29}}, {"method": "vdW-DF-cx", "program": "VASP 6.6.1", "values": {"volume": 32.67}}, {"method": "vdW-DF2", "program": "VASP 6.6.1", "values": {"volume": 35.08}}, {"method": "vdW-DF3-opt2", "program": "VASP 6.6.1", "values": {"volume": 31.87}}], "meta-GGAs": [{"method": "LAK", "program": "VASP 6.6.1", "values": {"volume": 33.26, "a": 7.586, "c": 9.344}, "notes_on_the_results": {"notes": ["Its relaxed structure has space group P-3m1, to within 0.1 Å."]}}, {"method": "MS2", "program": "VASP 6.6.1", "values": {"volume": 34.13}, "notes_on_the_results": {"notes": ["With the PAW file Sb_sv_GW, MS2's forces can be rough on this run's grid, so the atoms' positions and the cell may be slightly off, and with them the gap and its edges' k-points."]}}, {"method": "revTPSS", "program": "VASP 6.6.1", "values": {"volume": 35.61, "a": 7.827, "c": 9.397}}, {"method": "r²SCAN", "program": "our DFT code", "values": {"volume": 33.85}, "vCPU_hours": 0.21, "longest_run": "Our DFT code, r²SCAN relaxation (14 atoms, 18 k-points, 8 steps): 29 s on 4 vCPUs (AMD EPYC)"}, {"method": "r²SCAN", "program": "VASP 6.6.1", "values": {"volume": 33.82}}, {"method": "r²SCAN", "program": "ABINIT 10.8.3", "values": {"volume": 34.02, "a": 7.664, "c": 9.362}, "notes_on_the_results": {"notes": ["Its relaxed structure has space group P-3m1, to within 0.1 Å."]}}, {"method": "r²SCAN+D3", "program": "our DFT code", "values": {"volume": 32.62}, "vCPU_hours": 0.27, "longest_run": "Our DFT code, r²SCAN+D3 relaxation (14 atoms, 18 k-points, 8 steps): 35 s on 4 vCPUs (Intel Xeon)"}, {"method": "r²SCAN+D4", "program": "our DFT code", "values": {"volume": 32.99}, "vCPU_hours": 0.21, "longest_run": "Our DFT code, r²SCAN+D4 relaxation (14 atoms, 18 k-points, 8 steps): 35 s on 4 vCPUs (Intel Xeon)"}, {"method": "r²SCAN+rVV10", "program": "our DFT code", "values": {"volume": 32.1}, "vCPU_hours": 0.28, "longest_run": "Our DFT code, r²SCAN+rVV10 relaxation (14 atoms, 18 k-points, 9 steps): 53 s on 4 vCPUs (AMD EPYC)"}, {"method": "r²SCAN-L", "program": "VASP 6.6.1", "values": {"volume": 33.28}}, {"method": "SCAN", "program": "VASP 6.6.1", "values": {"volume": 33.22, "a": 7.596, "c": 9.309}}], "hybrid functionals": [{"method": "B3LYP", "program": "our DFT code", "values": {"volume": 37.81}, "vCPU_hours": 0.71, "longest_run": "Our DFT code, B3LYP relaxation (14 atoms, 18 k-points, 7 steps): 74 s on 16 vCPUs (AMD EPYC)"}, {"method": "HSE06", "program": "our DFT code", "values": {"volume": 35.5}, "vCPU_hours": 0.65, "longest_run": "Our DFT code, HSE06 relaxation (14 atoms, 18 k-points, 7 steps): 64 s on 16 vCPUs (Intel Xeon)"}, {"method": "HSE06", "program": "VASP 6.6.1", "values": {"volume": 35.43}}, {"method": "HSE06+D3", "program": "our DFT code", "values": {"volume": 32.0}, "vCPU_hours": 0.65, "longest_run": "Our DFT code, HSE06+D3 relaxation (14 atoms, 18 k-points, 6 steps): 65 s on 16 vCPUs (Intel Xeon)"}, {"method": "HSEsol", "program": "our DFT code", "values": {"volume": 32.99}, "vCPU_hours": 3.0, "longest_run": "Our DFT code, HSEsol relaxation (14 atoms, 18 k-points, 5 steps): 9.8 min on 16 vCPUs (Intel Xeon)"}, {"method": "PBE0", "program": "our DFT code", "values": {"volume": 35.51}, "vCPU_hours": 0.74, "longest_run": "Our DFT code, PBE0 relaxation (14 atoms, 18 k-points, 7 steps): 87 s on 16 vCPUs (AMD EPYC)"}, {"method": "r²SCAN0", "program": "our DFT code", "values": {"volume": 33.83}, "vCPU_hours": 0.87, "longest_run": "Our DFT code, r²SCAN0 relaxation (14 atoms, 18 k-points, 7 steps): 2.2 min on 16 vCPUs (AMD EPYC)"}, {"method": "r²SCANh", "program": "our DFT code", "values": {"volume": 33.81}, "vCPU_hours": 0.52, "longest_run": "Our DFT code, r²SCANh relaxation (14 atoms, 18 k-points, 7 steps): 60 s on 16 vCPUs (Intel Xeon)"}]}, "without_a_value": [{"methods": ["OFR2 in VASP"], "why": "Our set-up doesn't run it."}], "notes_on_the_results": {"notes_on_several_methods": [{"methods": ["LDA", "PBEsol", "BEEF-vdW", "optB86b-vdW", "optB88-vdW", "PBE+D3", "rev-vdW-DF2", "revPBE+D3", "rVV10", "vdW-DF-cx", "vdW-DF2", "vdW-DF3-opt2", "MS2", "r²SCAN in our DFT code", "r²SCAN in VASP 6.6.1", "r²SCAN+D3", "r²SCAN+D4", "r²SCAN+rVV10", "r²SCAN-L", "B3LYP", "HSE06", "HSE06+D3", "HSEsol", "PBE0", "r²SCAN0", "r²SCANh"], "note": "Its relaxed structure has space group P-3m1."}]}}